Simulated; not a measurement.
{"material": "amorphous Si₅₃B₄₇ oxide", "family": "silicate glasses and oxynitrides", "design": {"base": "Si", "second": "B", "second_percent": 47, "third": null, "third_percent": 0, "fourth": null, "fourth_percent": 0, "nitrogen": 0}, "nominal_atomic_percent": {"B": 17.0, "O": 63.83, "Si": 19.17}, "method": "One cell of this glass, which learned potentials quenched from the melt and DFT then relaxed. One cell's values scatter about the glass's. Springs kept the hot anions from pairing. So fast a quench leaves more disorder than a real glass has, and the composition may really crystallise or unmix. VASP then calculated the cells in r²SCAN+rVV10 at one k-point, without spin. A cell counts as relaxed if no force is over 0.15 eV/Å. A learned potential proposes how the ions follow a strain or a field, and directions in which it slides are pinned. That can leave one cell's modulus a fifth too high. The moduli are Voigt's averages, an upper bound. Neighbours are counted within 1.32 times the cation's usual distance to its three nearest anions, and their means are over the cations. The mean bond length averages each kind of bond's median. The formation energy is from the elements' crystals and molecules, whose runs had their own cutoff and k-meshes, with no correction. The electrons' responses are plain r²SCAN's. The spectrum is of independent electrons on a finer mesh, with the empty bands raised by HSE06's shift. Tauc's line is fitted where α is 30,000 to 200,000 per cm, and no gap is given where it ends well below the cells' lowest transitions. The index is at 633 nm, from ε∞ in a finite field, with that spectrum's dispersion.", "check_against_measurements": {"summary": "Against measurements on dense films and bulk glasses of oxides and oxynitrides, this method's mean error, and its root-mean-square error in a change, were: density 1% low and 5% (45 cases); Young's modulus 18% low and 21% (29 cases); index 1% high and 3% (34 cases); dielectric constant κ 3% low and 37% (76 cases); Tauc gap 13% low and 23% (31 cases, and 1 with no value). Over amorphous materials of all sorts, they were 1% high and 2% for 50 bond lengths, and 1% high and 13% for 53 coordination numbers. No formation energy or thermal conductivity was compared.", "properties": {"density": {"bar": "met", "least_change_taken_as_resolved": "12%"}, "Young's modulus": {"bar": "missed, with an error in a change of 21% (23% among films), against a bar of 11% and 64% for predicting no change", "least_change_taken_as_resolved": "26%"}, "refractive index": {"bar": "missed, with an error in a change of 4.1% among films, against a bar of 3.5% and 19% for predicting no change", "least_change_taken_as_resolved": "7%"}, "dielectric constant κ": {"bar": "missed, with an error in a change of 37% (45% among films), against a bar of 15% and 90% for predicting no change", "least_change_taken_as_resolved": "57%"}, "Tauc gap": {"bar": "missed, with an error in a change of 23%, against a bar of 9% and 39% for predicting no change", "least_change_taken_as_resolved": "26%"}, "mean bond length": {"bar": "missed, with an error in a change of 2.7% among films, against a bar of 2% and 22% for predicting no change", "least_change_taken_as_resolved": "4%"}, "mean coordination number": {"bar": "missed, with an error in a change of 13% (15% among films), against a bar of 10% and 69% for predicting no change", "least_change_taken_as_resolved": "17%"}}}, "atoms_in_the_cell": {"B": 18, "O": 65, "Si": 19}, "density_g_per_cm3": 1.919, "youngs_modulus_gpa": 25.419, "mean_coordination": 3.514, "mean_bond_length_angstrom": 1.515, "formation_energy_ev_per_atom": -2.767, "static_dielectric_constant": 3.276, "refractive_index": 1.43, "tauc_gap_ev": 8.466, "bulk_modulus_gpa": 18.967, "shear_modulus_gpa": 9.956, "electronic_dielectric_constant": 2.026, "hse06_gap_between_levels_at_gamma_ev": 7.388, "failures": [], "structure_from_the_learned_potential": {"cubic_cell_side_angstrom": 11.531, "positions_angstrom": {"B": [[10.053, 0.418, 3.875], [6.195, 6.601, 0.675], [3.502, 8.76, 9.995], [9.221, 0.621, 11.058], [8.768, 2.932, 0.4], [10.738, 6.786, 0.52], [10.783, 4.046, 6.216], [10.381, 2.893, 4.092], [9.983, 6.314, 7.052], [6.304, 0.582, 2.227], [1.292, 2.99, 7.122], [9.479, 9.642, 3.262], [6.728, 3.104, 10.411], [3.424, 10.956, 8.727], [4.202, 3.457, 4.022], [5.36, 7.082, 9.872], [1.734, 8.649, 5.395], [2.702, 7.772, 3.236]], "O": [[9.002, 8.79, 2.338], [5.863, 10.916, 10.531], [2.458, 7.848, 4.578], [9.518, 1.828, 0.098], [11.155, 6.899, 7.38], [6.861, 9.016, 4.073], [6.907, 5.135, 7.187], [0.467, 8.651, 9.135], [6.261, 6.806, 10.863], [4.311, 10.666, 7.743], [0.458, 0.141, 9.736], [4.764, 3.774, 7.896], [1.663, 8.352, 6.737], [2.77, 8.871, 2.406], [7.243, 6.964, 1.484], [4.845, 1.472, 6.562], [10.316, 3.012, 5.439], [6.493, 0.183, 3.526], [4.542, 3.764, 5.297], [9.56, 7.432, 0.24], [2.591, 2.876, 6.775], [10.039, 11.099, 11.341], [3.194, 11.52, 2.234], [5.156, 6.205, 8.856], [2.967, 6.535, 2.721], [0.991, 9.683, 4.879], [9.516, 11.004, 3.029], [5.304, 6.879, 3.719], [6.029, 1.989, 10.049], [3.665, 2.228, 3.716], [10.893, 5.855, 1.513], [0.7, 9.702, 0.0], [6.691, 4.227, 9.653], [2.567, 7.972, 10.596], [10.815, 3.946, 3.335], [2.838, 2.337, 1.205], [1.64, 2.396, 10.418], [4.769, 8.318, 9.836], [7.718, 6.397, 4.787], [0.456, 3.444, 1.017], [10.87, 9.547, 6.905], [10.666, 0.045, 5.055], [9.919, 5.046, 6.535], [9.989, 9.136, 4.43], [10.006, 1.719, 3.476], [5.02, 9.802, 1.281], [6.256, 7.562, 6.225], [3.078, 10.024, 9.653], [9.331, 3.894, 1.157], [0.543, 4.025, 6.645], [8.236, 0.475, 10.145], [2.852, 0.669, 8.768], [4.512, 10.048, 3.905], [0.3, 7.083, 11.302], [7.05, 11.502, 1.258], [0.737, 0.766, 0.736], [7.482, 3.1, 0.011], [5.326, 1.462, 1.852], [7.468, 9.178, 0.201], [6.135, 10.774, 5.891], [0.731, 2.089, 7.985], [8.798, 6.983, 7.193], [4.428, 4.359, 3.028], [5.075, 6.041, 1.204], [6.619, 0.311, 8.156]], "Si": [[5.45, 0.072, 7.077], [8.336, 8.101, 1.057], [10.794, 4.259, 1.742], [4.47, 5.934, 2.699], [0.992, 8.375, 10.64], [6.505, 7.504, 4.582], [0.121, 11.182, 11.252], [5.872, 4.823, 8.393], [6.331, 10.294, 0.42], [1.434, 1.318, 9.221], [3.854, 10.06, 2.421], [0.26, 8.376, 7.579], [1.391, 2.244, 0.482], [6.686, 0.543, 9.738], [4.185, 2.938, 6.652], [10.998, 10.014, 5.361], [6.028, 10.392, 4.352], [7.464, 6.446, 6.434], [3.741, 1.521, 2.252]]}}, "structure_relaxed_by_dft": {"cubic_cell_side_angstrom": 11.524, "positions_angstrom": {"B": [[10.044, 0.419, 3.868], [6.207, 6.588, 0.668], [3.519, 8.763, 9.993], [9.211, 0.61, 11.053], [8.757, 2.929, 0.407], [10.744, 6.785, 0.532], [10.763, 4.054, 6.22], [10.369, 2.89, 4.1], [9.957, 6.331, 7.041], [6.306, 0.595, 2.206], [1.288, 2.988, 7.119], [9.471, 9.627, 3.274], [6.715, 3.092, 10.404], [3.429, 10.96, 8.728], [4.212, 3.455, 4.015], [5.374, 7.078, 9.86], [1.738, 8.634, 5.398], [2.698, 7.758, 3.23]], "O": [[9.008, 8.762, 2.354], [5.86, 10.886, 10.516], [2.455, 7.827, 4.573], [9.505, 1.824, 0.092], [11.125, 6.915, 7.383], [6.86, 9.012, 4.045], [6.882, 5.131, 7.165], [0.475, 8.639, 9.146], [6.277, 6.8, 10.849], [4.299, 10.664, 7.726], [0.466, 0.139, 9.744], [4.736, 3.768, 7.891], [1.665, 8.345, 6.744], [2.769, 8.86, 2.401], [7.253, 6.951, 1.485], [4.837, 1.471, 6.544], [10.305, 3.01, 5.447], [6.482, 0.173, 3.5], [4.547, 3.766, 5.29], [9.569, 7.432, 0.238], [2.577, 2.875, 6.732], [10.033, 11.08, 11.348], [3.204, 11.512, 2.226], [5.151, 6.196, 8.849], [2.955, 6.519, 2.701], [0.994, 9.67, 4.877], [9.493, 10.991, 3.033], [5.284, 6.891, 3.686], [6.021, 1.965, 10.062], [3.671, 2.221, 3.715], [10.878, 5.854, 1.526], [0.718, 9.697, 0.016], [6.679, 4.203, 9.625], [2.585, 7.971, 10.594], [10.808, 3.953, 3.354], [2.829, 2.346, 1.216], [1.632, 2.404, 10.42], [4.783, 8.315, 9.825], [7.698, 6.389, 4.764], [0.445, 3.447, 1.028], [10.879, 9.562, 6.917], [10.674, 0.051, 5.042], [9.897, 5.064, 6.513], [9.98, 9.132, 4.451], [9.992, 1.722, 3.471], [5.032, 9.799, 1.291], [6.229, 7.562, 6.196], [3.096, 10.031, 9.662], [9.318, 3.883, 1.18], [0.519, 4.028, 6.677], [8.231, 0.452, 10.133], [2.865, 0.685, 8.783], [4.505, 10.032, 3.906], [0.324, 7.082, 11.322], [7.049, 11.514, 1.23], [0.738, 0.77, 0.747], [7.477, 3.116, 0.006], [5.326, 1.479, 1.841], [7.475, 9.17, 0.215], [6.132, 10.77, 5.874], [0.743, 2.081, 7.987], [8.763, 6.993, 7.176], [4.436, 4.355, 3.018], [5.081, 6.031, 1.187], [6.606, 0.313, 8.145]], "Si": [[5.444, 0.072, 7.061], [8.347, 8.09, 1.063], [10.777, 4.262, 1.762], [4.459, 5.925, 2.674], [1.009, 8.368, 10.649], [6.488, 7.501, 4.553], [0.122, 11.171, 11.26], [5.854, 4.812, 8.377], [6.336, 10.284, 0.418], [1.44, 1.319, 9.229], [3.853, 10.047, 2.418], [0.264, 8.377, 7.589], [1.383, 2.253, 0.493], [6.681, 0.524, 9.73], [4.17, 2.935, 6.637], [10.999, 10.015, 5.367], [6.025, 10.384, 4.337], [7.436, 6.445, 6.412], [3.744, 1.523, 2.245]]}}, "run_times": ["melt and quench on the learned potential PET-MAD-S 1.6, 6 runs (97 to 102 atoms): 3,824 to 8,134 s each on 4 vCPUs (AMD EPYC, Intel Xeon).", "r²SCAN+rVV10 relaxation in VASP, 6 runs (97 to 102 atoms): 249 to 910 s each on 16 vCPUs (AMD EPYC, Intel Xeon).", "r²SCAN response to a field in VASP, 4 runs (97 to 102 atoms): 766 to 1,856 s each on 16 vCPUs (AMD EPYC, Intel Xeon).", "r²SCAN response to a field in VASP (again, by damped steps, as the Born charges had missed their sum rule), 2 runs (97 to 102 atoms): 1,019 to 1,504 s each on 16 vCPUs (AMD EPYC, Intel Xeon).", "r²SCAN+rVV10 force constants in VASP, 4 runs (97 to 102 atoms): 427 to 870 s each on 16 vCPUs (AMD EPYC, Intel Xeon).", "r²SCAN+rVV10 elastic constants in VASP, 6 runs (97 to 102 atoms): 722 to 1,145 s each on 16 vCPUs (AMD EPYC, Intel Xeon).", "HSE06 levels in VASP, 4 runs (97 to 102 atoms): 106 to 145 s each on 16 vCPUs (AMD EPYC, Intel Xeon).", "r²SCAN optical spectrum in VASP, 4 runs (97 to 102 atoms): 299 to 399 s each on 16 vCPUs (AMD EPYC, Intel Xeon)."]}